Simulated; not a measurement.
{"series": "Adatoms on Ru(0001) under 1.5% of biaxial compression", "what_changes": "the adatom", "about": "These values are gathered from the members' own records, and the series may have further members that aren't given here. A pair of members is compared in the methods that have both. The methods disagree on it if two put it in opposite orders, each by more than any stated margin, and it's otherwise too close to tell if one is within that margin. Signs are counted likewise. A percentage is null where the mean size is within the margin. Agreement between methods doesn't show that they're right.", "quantities": [{"quantity": "barrier for hopping, in the easiest direction, in eV", "methods_and_checks": ["Plane-wave PAW in the DFT code. Sites and paths were searched on a learned potential that was corrected to each member's first method, and were converged in every semilocal one, while any hybrid's values are single points. A barrier for hopping is the highest saddle on the lowest route that was found from the adatom's lowest site to a copy of it, less that site's energy. On flat faces, mostly of metals, r²SCAN+rVV10's barriers have a median error of 26% against 87 measurements, which misses our mark of 20%. No strained, capped, alloyed or partly covered metal was among them."], "members": [{"member": "Al", "note": "Its own record lists a doubt.", "r²SCAN+rVV10": 0.17, "PBEsol": 0.154, "RPBE": 0.145}, {"member": "Ti", "r²SCAN+rVV10": 0.389, "PBEsol": 0.378, "RPBE": 0.35}, {"member": "Mn", "r²SCAN+rVV10": 0.134, "PBEsol": 0.183, "RPBE": 0.139}, {"member": "Co", "r²SCAN+rVV10": 0.165, "PBEsol": 0.288, "RPBE": 0.225}, {"member": "Ni", "r²SCAN+rVV10": 0.229, "PBEsol": 0.233, "RPBE": 0.201}, {"member": "Cu", "note": "Its own record lists a doubt.", "r²SCAN+rVV10": 0.114, "PBEsol": 0.116, "RPBE": 0.093}, {"member": "Mo", "r²SCAN+rVV10": 0.59, "PBEsol": 0.583, "RPBE": 0.545}, {"member": "Ru", "note": "Its own record lists a doubt.", "r²SCAN+rVV10": 0.365, "PBEsol": 0.519, "RPBE": 0.454}, {"member": "Ag", "note": "Its own record lists a doubt.", "r²SCAN+rVV10": 0.065, "PBEsol": 0.069, "RPBE": 0.051}, {"member": "Ta", "r²SCAN+rVV10": 0.541, "PBEsol": 0.528, "RPBE": 0.5}, {"member": "W", "r²SCAN+rVV10": 0.651, "PBEsol": 0.638, "RPBE": 0.609}, {"member": "Ir", "r²SCAN+rVV10": 0.464, "PBEsol": 0.47, "RPBE": 0.433}, {"member": "Pt", "r²SCAN+rVV10": 0.242, "PBEsol": 0.234, "RPBE": 0.205}, {"member": "Au", "note": "Its own record lists a doubt.", "r²SCAN+rVV10": 0.105, "PBEsol": 0.108, "RPBE": 0.084}], "agreement": {"margin": 0.02, "all methods": {"on_each_member's_sign": {"agree": 14, "disagree": 0}, "on_each_pair's_order": {"agree": 81, "disagree": 5, "too_close_to_tell": 5}}, "PBEsol against r²SCAN+rVV10": {"on_each_member's_sign": {"agree": 14, "disagree": 0}, "on_each_pair's_order": {"agree": 81, "disagree": 5, "too_close_to_tell": 5}, "mean_difference": 0.0198, "mean_absolute_difference_as_percent_of_the_mean_size": 9.8, "mean_absolute_difference_in_changes_between_members_as_percent_of_their_mean_size": 21.5}, "RPBE against r²SCAN+rVV10": {"on_each_member's_sign": {"agree": 14, "disagree": 0}, "on_each_pair's_order": {"agree": 82, "disagree": 3, "too_close_to_tell": 6}, "mean_difference": -0.0136, "mean_absolute_difference_as_percent_of_the_mean_size": 11.8, "mean_absolute_difference_in_changes_between_members_as_percent_of_their_mean_size": 17.1}}}, {"quantity": "adsorption energy, in eV", "methods_and_checks": ["Plane-wave PAW in the DFT code. Sites and paths were searched on a learned potential that was corrected to each member's first method, and were converged in every semilocal one, while any hybrid's values are single points. An adsorption energy is from the clean slab and the free atom, and is negative where the atom binds. Against 26 measured adsorption energies of metal atoms, nearly all on metals, r²SCAN+rVV10's median error is 26% (0.53 eV; always guessing the measured median gives 15%), and it binds too strongly in 21. That misses our mark of 10%."], "members": [{"member": "Al", "note": "Its own record lists a doubt.", "r²SCAN+rVV10": -4.368, "PBEsol": -4.373, "RPBE": -3.622}, {"member": "Ti", "r²SCAN+rVV10": -5.804, "PBEsol": -6.661, "RPBE": -5.545}, {"member": "Mn", "r²SCAN+rVV10": -3.597, "PBEsol": -3.932, "RPBE": -3.017}, {"member": "Co", "r²SCAN+rVV10": -3.973, "PBEsol": -4.718, "RPBE": -3.481}, {"member": "Ni", "r²SCAN+rVV10": -3.997, "PBEsol": -4.684, "RPBE": -3.567}, {"member": "Cu", "note": "Its own record lists a doubt.", "r²SCAN+rVV10": -3.618, "PBEsol": -3.591, "RPBE": -2.767}, {"member": "Mo", "r²SCAN+rVV10": -4.942, "PBEsol": -5.995, "RPBE": -4.698}, {"member": "Ru", "note": "Its own record lists a doubt.", "r²SCAN+rVV10": -5.151, "PBEsol": -6.115, "RPBE": -4.67}, {"member": "Ag", "note": "Its own record lists a doubt.", "r²SCAN+rVV10": -2.996, "PBEsol": -2.933, "RPBE": -2.129}, {"member": "Ta", "r²SCAN+rVV10": -7.927, "PBEsol": -8.499, "RPBE": -7.106}, {"member": "W", "r²SCAN+rVV10": -6.695, "PBEsol": -7.513, "RPBE": -6.191}, {"member": "Ir", "r²SCAN+rVV10": -5.981, "PBEsol": -6.725, "RPBE": -5.297}, {"member": "Pt", "r²SCAN+rVV10": -5.511, "PBEsol": -5.76, "RPBE": -4.585}, {"member": "Au", "note": "Its own record lists a doubt.", "r²SCAN+rVV10": -3.711, "PBEsol": -3.629, "RPBE": -2.712}], "agreement": {"margin": 0.02, "all methods": {"on_each_member's_sign": {"agree": 14, "disagree": 0}, "on_each_pair's_order": {"agree": 81, "disagree": 10}}, "PBEsol against r²SCAN+rVV10": {"on_each_member's_sign": {"agree": 14, "disagree": 0}, "on_each_pair's_order": {"agree": 84, "disagree": 7}, "mean_difference": -0.49, "mean_absolute_difference_as_percent_of_the_mean_size": 10.5, "mean_absolute_difference_in_changes_between_members_as_percent_of_their_mean_size": 29.8}, "RPBE against r²SCAN+rVV10": {"on_each_member's_sign": {"agree": 14, "disagree": 0}, "on_each_pair's_order": {"agree": 84, "disagree": 7}, "mean_difference": 0.635, "mean_absolute_difference_as_percent_of_the_mean_size": 13.0, "mean_absolute_difference_in_changes_between_members_as_percent_of_their_mean_size": 17.9}}}]}